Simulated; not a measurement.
{"formula": "HfZrAg4", "space_group": "P4/mmm", "property": "plasma frequency and Fermi velocity", "method": {"name": "r²SCAN", "program": "The DFT code and BoltzTraP2 26.3.1", "known_error": "In our tests on 28 metals, its plasma frequencies missed the measured ones by 13% in the median and were mostly too high, most of all in the magnets Fe and FeSn, at 1.7 and 2.6 times the measured."}, "notes": ["BoltzTraP2 interpolated the bands from 420 irreducible k-points. The sums over the Fermi surface are at 300 K, without spin–orbit coupling. The plasma frequency is Drude's, unscreened. All electrons are taken to have one mean free path λ, which isn't calculated. Correlations that make electrons heavier are left out.", "These are the figures of the magnetic order that is given, and can change much with that order."], "caution": "The crystal's structure or ground state is in some doubt; see the notes after the results.", "values": {"plasma_frequency_eV": 3.12, "rms_fermi_velocity_1e5_m_per_s": 4.69, "resistivity_times_mean_free_path_1e-16_ohm_m2": 25.0, "lowest_plasma_frequency_eV": 2.57, "highest_plasma_frequency_eV": 3.36, "resistivity_times_mean_free_path_along_best_axis_1e-16_ohm_m2": 21.1, "resistivity_times_mean_free_path_along_worst_axis_1e-16_ohm_m2": 39.1, "spin_polarisation_of_current_percent": 12}, "structure": {"cell": {"a": 3.519, "c": 9.035}, "sites": [["Hf", "1a", 0, 0, 0], ["Zr", "1d", 0.5, 0.5, 0.5], ["Ag", "2g", 0, 0, 0.3247], ["Ag", "2h", 0.5, 0.5, 0.1689]], "relaxed_in": "r²SCAN", "starting_structure": "a calculated one from the Open Quantum Materials Database"}, "ground_state": {"method": "r²SCAN", "program": "dft", "energy_above_hull_meV_per_atom": 62, "magnetic_order": "ferrimagnetic", "kind_of_order_is_decided_in_this_method": false}, "notes_on_the_results": {"notes": ["The plasma frequency is 3.36 eV in the ab plane and 2.57 along c, with a root mean square of 3.12.", "The resistivity times λ is 21.1 × 10⁻¹⁶ Ω m² in the ab plane and 39.1 along c, with a harmonic mean of 25.0.", "The mean plasma frequency is 2.34 eV for the majority spin and 2.07 eV for the minority spin, which add in squares. In these sums the two spins have 0.16 and 0.16 states per eV and atom, with root-mean-square velocities of 4.96 and 4.40 × 10⁵ m/s. With one relaxation time, the current's spin polarisation is 12%, in favour of the majority spin.", "The remaining notes are on the crystal's structure and ground state.", "The magnetic order is undecided, since the lowest states are too close to rank with confidence. DFT often gives a metal weak moments that the real one lacks, so this one's may not be real."]}, "run_times": {"this_property": ["r²SCAN single point with band energies, 5 runs (6 atoms, 784 k-points, spin-polarised): from 10 s (bands at 84 k-points) to 19 s (bands at 320 k-points) on 16 vCPUs (AMD EPYC), summing to 77 s.", "BoltzTraP2, band interpolation and Boltzmann transport, 3 runs (6 atoms, 8 bands): from 7 s (84 irreducible k-points) to 8 s (420 irreducible k-points) on 4 vCPUs (AMD EPYC), summing to 23 s.", "Together these used 22 vCPU-minutes."]}}